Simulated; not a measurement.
{"formula": "Fe2BP3O12", "space_group": "P6_3/m", "property": "the gap and the moments in a hybrid functional", "method": {"name": "a hybrid functional, starting from the crystal as relaxed in r²SCAN+U (U = 2.5 eV on Fe)", "program": "dft", "settings": {"hybrid": "B3LYP"}, "run_in": "B3LYP", "as_run": ["The DFT code calculated the crystal as relaxed in r²SCAN+U, with no atom moved and in its magnetic order, in B3LYP, which has 20% exact exchange at every range, with parameters fitted to molecules."], "in_general": "Bands and any moments are made self-consistent in the hybrid from the ground state's magnetic order, with atoms held and without spin–orbit coupling. The less a crystal screens, the more exact exchange it needs. In our tests against 125 nonmagnetic solids' measured gaps, HSE06 was mostly nearer where PBE0 gave under 5 eV, which averaged 0.5 too wide. PBE0 was nearer above. Beyond 6.5 eV both fell short. The DFT code gives the levels and the moments, and our own scripts find the band edges among them."}, "notes": ["The DFT code calculated the crystal as relaxed in r²SCAN+U, with no atom moved and in its magnetic order, in B3LYP, which has 20% exact exchange at every range, with parameters fitted to molecules."], "structure": {"cell": {"a": 8.037, "c": 7.44}, "sites": [["Fe", "4f", "1/3", "2/3", 0.0485], ["B", "2a", 0, 0, 0.25], ["P", "6h", 0.3601, 0.0452, 0.25], ["O", "6h", 0.0577, 0.1903, 0.25], ["O", "6h", 0.1251, 0.5219, 0.25], ["O", "12i", 0.1629, 0.7298, 0.5798]], "relaxed_in": "r²SCAN+U (U = 2.5 eV on Fe)", "starting_structure": "a measured one from the Crystallography Open Database"}, "values": {"band_gap_by_B3LYP_in_eV": 4.06}, "notes_on_the_results": {"notes": ["Band gap (B3LYP): 4.06 eV, indirect, from L to Γ. The least direct gap is 4.10 eV, at A. r²SCAN+U's own gap is 2.99 eV, and its least direct gap is 3.01 eV.", "Moments in B3LYP: Fe 3.99 (4.02 before) μB, with a net moment of 0.00 μB per formula unit."]}, "run_times": {"this_calculation": ["B3LYP single point with band energies (36 atoms, 3×3×3 k-mesh, bands at 4 k-points, spin-polarised): 97 s on 16 vCPUs (AMD EPYC)."]}}